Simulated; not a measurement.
{"formula": "SrMg3SiN4", "space_group": "I4_1/a", "property": "point defect", "of": {"defect": "Sr on Mg's site", "site": ["Mg", "16f", 0.0264, 0.4044, 0.0621]}, "method": {"name": "r²SCAN supercell at one k-point, searched from several starting structures in PBEsol, corrected for its size, and set against HSE06's band edges", "program": "VASP 6.6.1, with our DFT code for the band edges and the permittivity, and pydefect 0.10.1 for the correction", "known_error": "This sort of defect wasn't checked systematically, but donors' levels deeper than 0.1 eV were 0.4 eV from measured ones on average, and anion vacancies' 0.6 eV, and localised holes were up to 0.8 eV too deep; formation energies were 0.5 eV off for Schottky and Frenkel pairs, nearly all in halides, and a like calculation of neutral oxygen vacancies was 0.8 eV off."}, "notes": ["N₂ is taken as no richer than at 1000 K and 1 bar, and all else is at 0 K.", "An electron that might trap itself beside it wasn't sought. Only the nearest neighbours are listed, so longer bonds may be left out. HSE06 often makes so wide a gap too narrow, by a few tenths of an eV or, in the widest, by over 2 eV, so levels may lie further from one edge or both than is given, and one just inside the true gap may be missed. The edges' error also passes into the formation energies of charged states, and of those with a shallow or localised carrier.", "The remaining notes are on the crystal's structure and ground state.", "The gap in r²SCAN is typically 20 to 30% too narrow, by our tests."], "caution": "Some of these results are doubtful; see the notes after them.", "values": {"host_band_gap_eV": 3.76, "stable_charges": [1, 0], "transition_levels": [{"charges": "+1/0", "above_valence_band_eV": 0.81, "below_conduction_band_eV": 2.96, "kind": "hole localised at the defect"}], "formation_energy_with_fermi_level_at_valence_band_top_eV": {"+1": 0.67, "0": 1.47, "-1": 5.24, "-2": 9.18}, "formation_energy_with_fermi_level_in_mid_gap_eV": 1.47, "growth_for_these_energies": {"favours_the_defect": "most", "chemical_potentials_from_elements_at_0_K_eV": {"Sr": -0.31, "Mg": -0.6}, "in_equilibrium_with": ["solid Sr₄MgSi₂N₆ (structure by analogy)", "solid SrMg₂N₂ from the Materials Project"]}, "opposite_growth": {"chemical_potentials_from_elements_at_0_K_eV": {"Sr": -0.55, "Mg": 0.0}, "in_equilibrium_with": ["solid Mg₃N₂ from the Materials Project", "solid MgSiN₂ from the Materials Project"], "adds_to_formation_energy_eV": 0.84}, "unpaired_electrons": {"+1": 1, "0": 0}, "capture_of_a_carrier": {"charge_before": 1, "captures": "electron", "zero_phonon_line_eV": 2.96, "relaxation_energy_eV": 0.83, "mean_phonon_energy_meV": 68, "huang_rhys_factor": 12.3, "classical_barrier_to_nonradiative_capture_eV": 1.35, "emission_peak_if_radiative_eV": 2.12, "emission_width_at_300_K_eV": 0.6}}, "structure": {"origin_choice": 2, "cell": {"a": 11.519, "c": 13.543}, "sites": [["Sr", "16f", 0.2393, 0.0113, 0.3248], ["Mg", "16f", 0.0032, 0.3898, 0.8204], ["Mg", "16f", 0.0213, 0.4104, 0.5604], ["Mg", "16f", 0.0264, 0.4044, 0.0621], ["Si", "16f", 0.0358, 0.427, 0.3064], ["N", "16f", 0.0436, 0.096, 0.4171], ["N", "16f", 0.0531, 0.0767, 0.2001], ["N", "16f", 0.0804, 0.0749, 0.6856], ["N", "16f", 0.0934, 0.086, 0.9485]], "relaxed_in": "r²SCAN", "starting_structure": "a measured one from the Crystallography Open Database"}, "ground_state": {"method": "r²SCAN", "program": "our DFT code", "energy_above_hull_meV_per_atom": 0, "magnetic_order": "none"}, "notes_on_the_results": {"notes": ["Charges from +2 to −2 were calculated, in a supercell of 72 atoms whose images lie 10.6 Å apart. There, at one mean-value k-point, away from Γ, VASP relaxed 18 defect structures with PBEsol, and then, with r²SCAN, the best at each charge that the defect held. A relaxation stops, often at its first step in the second functional, once it is predicted to gain under 4 meV more in the first or 8 meV in the second, and that gain is counted. One that runs out of steps may have up to 50 meV left. The size correction (after Kumagai and Oba) uses a static permittivity of 16.7 to 17.1 by axis. Of three sites it is on the one that is lowest at a charge of 0, by 0.23 and 0.32 eV in PBEsol. Its other charges were started only there, and on another site its levels may differ.", "Aligned by the mean electrostatic potential, HSE06's valence-band top lies 0.59 eV below r²SCAN's, and its conduction-band bottom level with r²SCAN's, whose gap is 3.17 eV with the supercell's settings. Unless it is said below, a deep level stays put while those edges move, so its depth changes by that edge's shift.", "At the level (+1/0) the hole is localised on a pair of N that were 2.69 Å apart. Its energy is taken from the orbital that it empties, in the distorted cell with that orbital filled, since r²SCAN would spread it out, and moves with the valence-band top from r²SCAN to HSE06. No negative state was found to be stable in the gap (though −1 misses by under 0.01 eV).", "At a charge of 0, it has 5 N at 2.34 to 2.83 Å, where Mg had 4 N at 2.06 to 2.23 Å, and lies 0.3 Å off the site. At a charge of +1 the defect has the localised hole. It is shared by two N, which close from 2.69 to 2.52 Å and hold 48% and 26% of its orbital.", "At a charge of +1 the defect can capture an electron from the conduction-band bottom, which frees 2.96 eV. The atoms then move, by 2.1 amu^½ Å in mass-weighted distance, and give 0.83 eV to phonons, so the emission peaks at 2.12 eV. Of that relaxation, 0.32 eV is the correction for the cell's size, mostly for the ions' polarisation beyond it. The motion and its forces are only those within the cell. By the forces that set off that motion, the phonons' mean energy is 68 meV, and so the Huang–Rhys factor is 12. That makes the band 0.56 eV wide at half its height in the cold, and 0.60 eV at 300 K. The two states' parabolas cross 1.4 eV up, which is the classical barrier to capture without light. Any error in HSE06's gap passes into these energies. Stiff modes rule the phonons' mean energy, so the Huang–Rhys factor is a lower bound. In our tests in GaN, this method's emission peaks were 0.15 to 0.9 eV too low.", "By this method a hole also traps itself in the perfect crystal, by perhaps 0.16 eV, so no more than the rest of its depth binds it to the defect."]}, "run_times": {"this_property": ["Our DFT code, r²SCAN single point (72 atoms, 16 k-points): 28 s on 4 vCPUs (Intel Xeon 6975P-C).", "Our DFT code, HSE06 single point with band energies (72 atoms, 2×2×2 k-mesh, bands at 2 k-points): 3.5 min on 32 vCPUs (AMD EPYC).", "Our DFT code, r²SCAN single point with band energies (72 atoms, 3×3×3 k-mesh, bands at 4 k-points): 13 s on 16 vCPUs (AMD EPYC).", "Our DFT code, r²SCAN DFPT Γ-point phonons, permittivity and Born charges with their ground state (72 atoms, 16 k-points, further k-points of its own for the field's response): 5.7 min on 16 vCPUs (AMD EPYC).", "pydefect, finite-size charge corrections, 20 runs: 2 to 3 s each on 4 vCPUs (AMD EPYC), summing to 47 s.", "Its runs, timed or not, include those on the perfect crystal, and any on an element, but not those behind its hull of competing phases."]}}